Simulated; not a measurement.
{"material": "amorphous SiO₂/largely crystalline HfO₂ with an oxide layer of 75% B and 25% Ga", "family": "dipole layers between amorphous silica and largely crystalline hafnia", "design": {"dopant": "B", "codopant": "Ga", "share": 25}, "added_cations_1e14_per_cm2": {"B": 5.44, "Ga": 1.81}, "method": "Learned potentials made this structure. NEP89 quenched the two films, and PET-MAD relaxed them, and then, with every mass set to 25 u, melted the middle of the stack at 5000 K, held it at 3200 K for 4.5 ps, cooled it to 1400 K in 9 ps and then to 100 K, and relaxed it. r²SCAN at 500 eV (PAW, Γ point, dipole correction) then relaxed it for up to 12 steps, towards 0.12 eV/Å. Atoms tagged 0 stayed where the potentials put them, and those tagged 2 moved as one body. The undoped stacks' and crystalline oxides' values were calculated beforehand in the DFT code, with the same PAW files. A threshold shift is the vacuum step of a blank, which is the same stack with a layer of HfO₂, less this stack's.", "check_against_measurements": "This method missed its check: for six elements, differences between mean shifts were 0.32 V off, where 0.25 was allowed and predicting no change gives 0.44. That supports a large change's direction, and not its size. The other quantities are unchecked. No measured shift was compared for B. No measured shift was compared for Ga.", "limits": "There is no silicon channel, gate metal or fixed charge, and the layer was put at the interface by hand. The potentials have no explicit long-range electrostatics. PET-MAD's energies favour large dipoles more than r²SCAN's do, so it probably exaggerates differences between layers. The slab's free faces can set its gap. The melt's height is fixed by an assumed volume for each oxide, which the added thickness mostly repeats.", "note": "This is one small glass. Its step scatters from glass to glass by 0.6 to 1.2 V, depending on the layer, so only the mean of many is a prediction. A state's shares are as the DFT code divides it among the atoms, and another division would give other shares.", "zero_of_the_shifts": "The blank only adds HfO₂ to HfO₂, which should shift nothing, yet its vacuum step lies 0.26 ± 0.05 V from that of the stack with no layer, for an unknown cause. So the zero of these shifts is unsure by about that much, and those from the blank were mostly more negative than the measured ones.", "threshold_shift_of_all_cells_V": {"mean": 0.026, "standard_error": 0.08, "cells": 128, "mean_from_the_stack_with_no_layer": 0.29}, "r2SCAN": {"vacuum_step_hafnia_less_silica_eV": -0.795, "slab_gap_eV": 4.349, "highest_filled_state_shares": {"O": 0.95, "Si": 0.0, "Hf": 0.03, "B": 0.01, "Ga": 0.0}, "lowest_empty_state_shares": {"O": 0.4, "Si": 0.0, "Hf": 0.59, "B": 0.0, "Ga": 0.0}, "threshold_shift_V": -1.132, "largest_force_left_eV_per_angstrom": 0.586, "dopants": {"B": {"effective_coordination_number": 2.95, "oxygen_bond_angstrom": 1.377, "share_of_its_oxygens_on_Si": 0.06, "share_of_its_oxygens_on_Hf": 0.81}, "Ga": {"effective_coordination_number": 3.33, "oxygen_bond_angstrom": 1.801, "share_of_its_oxygens_on_Si": 0.86, "share_of_its_oxygens_on_Hf": 0.14}}, "Si_O_Si_bridges": 45, "oxygens_on_one_Si": 6, "O_O_bonds": 0}, "structure_from_the_learned_potentials": {"cell_angstrom": [10.5, 10.5, 29.0], "elements": "O O O O Si O O Si Si Si O O Si O O O O Si Si O O O O O Si Si O Si O O O O O Si Si Si O Si Si Si Si O O O O O O Si O O O O O O O O O O Si Si Si O O Si O O Si O O O Si O O O O O Hf O O Hf O O O O Hf O O O O O O O Hf O Hf O Hf O O Hf O O Hf Hf Hf Hf O Hf Hf O O Hf O O Hf O O O O O O Hf Hf O Hf O O O O O Hf Hf Hf O O Hf O Hf O O Hf O O O O B Ga O Ga B O B O O O O O B O O O B B O", "tags": "10110100000110001001000101100101011111111000110110010101111011101001000121111222212212211111221112221112111221121212212121112112121222221221122211111111111111111111", "positions_angstrom": [[2.963, 7.173, 9.407], [8.428, 9.501, 7.594], [1.224, 2.677, 9.785], [0.313, 6.352, 13.141], [6.46, 1.243, 6.117], [7.632, 2.946, 10.491], [7.334, 5.438, 5.834], [0.918, 10.482, 6.631], [5.293, 10.36, 8.362], [8.407, 6.592, 6.292], [3.147, 2.494, 6.2], [9.166, 5.011, 11.61], [6.675, 8.002, 11.05], [2.041, 4.934, 6.17], [6.105, 4.55, 8.084], [6.341, 0.931, 7.71], [5.341, 0.055, 9.952], [0.314, 2.493, 8.444], [7.405, 8.448, 8.289], [2.448, 9.61, 10.329], [0.814, 1.424, 7.354], [8.409, 8.034, 5.462], [5.873, 8.886, 7.9], [4.614, 5.375, 10.228], [0.693, 5.272, 7.038], [5.597, 0.085, 11.554], [5.997, 1.539, 12.165], [3.574, 0.929, 6.245], [9.287, 2.164, 8.837], [5.153, 3.0, 10.238], [3.861, 0.274, 7.721], [4.169, 10.21, 12.243], [2.281, 0.068, 5.733], [1.056, 9.426, 9.485], [9.52, 7.259, 13.562], [0.245, 5.202, 12.015], [6.982, 6.565, 11.615], [1.443, 6.721, 9.684], [8.759, 1.817, 10.338], [7.767, 5.382, 12.384], [2.956, 9.185, 11.847], [7.872, 6.982, 7.785], [10.147, 10.115, 5.683], [5.003, 0.852, 5.447], [6.503, 9.276, 12.024], [0.49, 7.976, 10.006], [0.218, 3.897, 7.703], [6.324, 2.938, 11.398], [1.92, 9.486, 13.075], [9.927, 5.966, 6.267], [1.153, 6.205, 8.266], [5.381, 7.828, 10.134], [7.592, 0.254, 5.457], [9.21, 8.417, 12.475], [3.555, 4.084, 8.211], [8.022, 0.43, 10.715], [3.487, 7.607, 11.827], [6.672, 4.165, 12.449], [0.929, 2.496, 11.388], [6.264, 4.364, 6.452], [4.122, 6.89, 10.458], [10.453, 10.387, 10.116], [1.2, 5.615, 10.787], [4.898, 4.13, 9.124], [9.878, 2.041, 11.502], [6.743, 2.852, 6.002], [3.355, 4.049, 6.585], [2.047, 1.535, 11.962], [0.94, 9.397, 7.835], [4.732, 4.597, 5.897], [8.635, 9.6, 5.984], [7.811, 8.434, 9.913], [4.58, 9.506, 21.737], [3.785, 6.857, 15.007], [4.381, 5.82, 17.598], [3.249, 4.083, 19.946], [5.657, 4.493, 16.85], [7.349, 0.76, 23.497], [2.051, 9.504, 21.531], [0.809, 2.506, 23.12], [7.349, 7.762, 23.509], [2.388, 8.344, 17.249], [7.349, 4.255, 23.503], [4.906, 4.26, 23.546], [2.045, 3.422, 16.072], [4.905, 7.754, 23.548], [4.584, 2.508, 21.732], [5.608, 3.046, 18.272], [6.044, 7.183, 19.492], [3.299, 0.831, 19.821], [0.244, 3.672, 19.193], [8.666, 0.759, 19.911], [6.054, 2.507, 23.126], [9.827, 9.506, 21.74], [0.81, 6.994, 17.406], [0.934, 3.8, 12.397], [7.419, 2.301, 19.344], [4.907, 0.759, 23.548], [7.3, 6.015, 21.548], [6.052, 9.506, 23.129], [8.308, 9.528, 15.488], [0.286, 3.82, 16.87], [6.546, 9.582, 16.436], [0.804, 6.007, 23.122], [4.594, 1.162, 18.194], [9.624, 9.65, 18.99], [1.86, 5.993, 18.608], [3.466, 7.756, 22.017], [6.048, 6.007, 23.129], [8.096, 4.192, 19.868], [9.799, 5.666, 18.098], [8.713, 7.758, 22.03], [6.678, 3.169, 15.695], [7.299, 9.508, 21.544], [3.637, 6.004, 19.337], [4.583, 6.009, 21.729], [10.161, 4.26, 23.55], [5.947, 1.025, 16.41], [2.102, 7.76, 23.495], [7.114, 5.571, 17.499], [9.829, 6.01, 21.736], [1.793, 2.491, 19.473], [6.427, 9.114, 19.608], [0.774, 0.509, 19.177], [3.469, 4.258, 22.014], [1.978, 1.84, 14.916], [2.85, 2.608, 17.701], [2.056, 2.509, 21.531], [6.005, 0.837, 19.608], [2.102, 4.254, 23.488], [2.264, 9.504, 19.214], [3.471, 0.757, 22.014], [8.717, 4.259, 22.029], [10.162, 0.758, 23.549], [9.832, 2.51, 21.736], [0.807, 9.504, 23.121], [8.549, 7.972, 19.88], [8.719, 0.758, 22.026], [2.102, 0.755, 23.485], [3.429, 7.963, 19.928], [7.788, 6.08, 19.245], [2.053, 6.013, 21.535], [10.16, 7.755, 23.553], [7.304, 2.512, 21.542], [1.868, 5.715, 15.927], [9.372, 8.796, 15.846], [2.107, 0.731, 13.544], [8.28, 6.17, 13.724], [9.146, 9.536, 11.058], [3.073, 9.368, 16.662], [2.956, 0.034, 17.354], [4.496, 7.954, 15.345], [9.923, 7.798, 15.053], [3.868, 9.214, 15.557], [3.792, 4.482, 15.492], [7.696, 9.442, 18.082], [5.164, 9.573, 18.049], [10.407, 4.386, 18.068], [10.02, 8.858, 17.065], [7.908, 1.97, 17.408], [5.827, 7.966, 15.512], [3.184, 5.759, 15.534], [6.93, 2.102, 16.458], [0.643, 8.328, 19.187]]}, "structure_after_r2SCAN": {"cell_angstrom": [10.5, 10.5, 29.0], "elements": "O O O O Si O O Si Si Si O O Si O O O O Si Si O O O O O Si Si O Si O O O O O Si Si Si O Si Si Si Si O O O O O O Si O O O O O O O O O O Si Si Si O O Si O O Si O O O Si O O O O O Hf O O Hf O O O O Hf O O O O O O O Hf O Hf O Hf O O Hf O O Hf Hf Hf Hf O Hf Hf O O Hf O O Hf O O O O O O Hf Hf O Hf O O O O O Hf Hf Hf O O Hf O Hf O O Hf O O O O B Ga O Ga B O B O O O O O B O O O B B O", "tags": "10110100000110001001000101100101011111111000110110010101111011101001000121111222212212211111221112221112111221121212212121112112121222221221122211111111111111111111", "positions_angstrom": [[2.959, 7.099, 9.42], [8.428, 9.501, 7.594], [1.201, 2.633, 9.812], [0.244, 6.324, 13.123], [6.46, 1.243, 6.117], [7.577, 2.906, 10.462], [7.334, 5.438, 5.834], [0.918, 10.482, 6.631], [5.293, 10.36, 8.362], [8.407, 6.592, 6.292], [3.147, 2.494, 6.2], [9.13, 4.945, 11.597], [6.665, 7.967, 11.027], [2.041, 4.934, 6.17], [6.105, 4.55, 8.084], [6.341, 0.931, 7.71], [5.309, 0.038, 9.949], [0.314, 2.493, 8.444], [7.405, 8.448, 8.289], [2.478, 9.536, 10.286], [0.814, 1.424, 7.354], [8.409, 8.034, 5.462], [5.873, 8.886, 7.9], [4.643, 5.342, 10.239], [0.693, 5.272, 7.038], [5.536, 0.03, 11.555], [5.95, 1.486, 12.141], [3.574, 0.929, 6.245], [9.287, 2.164, 8.837], [5.117, 2.964, 10.209], [3.861, 0.274, 7.721], [4.122, 10.12, 12.241], [2.281, 0.068, 5.733], [1.06, 9.394, 9.483], [9.442, 7.227, 13.522], [0.204, 5.154, 12.018], [6.965, 6.51, 11.542], [1.431, 6.679, 9.699], [8.719, 1.796, 10.313], [7.722, 5.33, 12.342], [2.947, 9.081, 11.806], [7.872, 6.982, 7.785], [10.147, 10.115, 5.683], [5.003, 0.852, 5.447], [6.48, 9.239, 11.998], [0.487, 7.946, 9.996], [0.218, 3.897, 7.703], [6.274, 2.882, 11.377], [1.814, 9.248, 12.956], [9.927, 5.966, 6.267], [1.153, 6.205, 8.266], [5.365, 7.81, 10.111], [7.592, 0.254, 5.457], [9.136, 8.373, 12.418], [3.555, 4.084, 8.211], [8.008, 0.391, 10.64], [3.505, 7.517, 11.828], [6.625, 4.114, 12.426], [0.865, 2.444, 11.412], [6.264, 4.364, 6.452], [4.134, 6.844, 10.456], [10.481, 10.358, 10.148], [1.15, 5.571, 10.784], [4.898, 4.13, 9.124], [9.807, 2.019, 11.503], [6.743, 2.852, 6.002], [3.355, 4.049, 6.585], [1.891, 1.413, 12.054], [0.94, 9.397, 7.835], [4.732, 4.597, 5.897], [8.635, 9.6, 5.984], [7.807, 8.409, 9.9], [4.093, 8.43, 21.968], [3.227, 5.916, 15.154], [3.934, 4.738, 17.863], [2.798, 3.031, 20.19], [5.223, 3.486, 17.035], [6.862, -0.317, 23.727], [1.564, 8.428, 21.762], [0.322, 1.43, 23.35], [6.861, 6.686, 23.739], [1.898, 7.378, 17.424], [6.861, 3.179, 23.734], [4.418, 3.184, 23.776], [1.531, 2.582, 16.4], [4.418, 6.678, 23.779], [4.097, 1.432, 21.963], [5.131, 2.038, 18.474], [5.541, 6.098, 19.756], [2.798, -0.222, 20.055], [-0.246, 2.649, 19.465], [8.175, -0.3, 20.136], [5.566, 1.431, 23.356], [9.34, 8.429, 21.97], [0.341, 6.003, 17.734], [0.899, 3.755, 12.401], [6.921, 1.237, 19.566], [4.419, -0.318, 23.779], [6.812, 4.939, 21.778], [5.565, 8.43, 23.36], [7.678, 8.645, 15.843], [-0.258, 2.892, 17.145], [5.931, 8.469, 16.779], [0.316, 4.931, 23.352], [4.06, 0.209, 18.426], [9.054, 8.538, 19.267], [1.436, 4.947, 18.811], [2.978, 6.68, 22.247], [5.561, 4.931, 23.36], [7.613, 3.126, 20.091], [9.322, 4.693, 18.436], [8.225, 6.682, 22.261], [6.147, 2.055, 15.92], [6.811, 8.432, 21.774], [3.211, 4.93, 19.602], [4.095, 4.932, 21.96], [9.674, 3.184, 23.781], [5.397, -0.057, 16.718], [1.615, 6.684, 23.726], [6.692, 4.514, 17.712], [9.341, 4.934, 21.966], [1.244, 1.39, 19.726], [5.712, 8.058, 19.922], [0.29, -0.549, 19.42], [2.981, 3.182, 22.244], [1.357, 1.228, 15.024], [2.312, 1.61, 17.971], [1.568, 1.433, 21.762], [5.48, -0.175, 19.837], [1.615, 3.177, 23.719], [1.809, 8.481, 19.401], [2.983, -0.319, 22.245], [8.229, 3.182, 22.259], [9.674, -0.318, 23.779], [9.344, 1.434, 21.967], [0.32, 8.428, 23.351], [8.155, 6.834, 20.135], [8.232, -0.318, 22.256], [1.614, -0.322, 23.715], [2.952, 6.915, 20.154], [7.323, 5.02, 19.486], [1.565, 4.937, 21.766], [9.672, 6.679, 23.783], [6.817, 1.436, 21.772], [1.367, 4.76, 16.123], [8.903, 8.123, 16.055], [1.729, 0.443, 13.52], [8.208, 6.123, 13.681], [9.12, 9.505, 11.012], [2.642, 8.387, 16.868], [2.474, -0.918, 17.49], [4.073, 6.865, 15.618], [9.751, 7.764, 15.012], [3.585, 8.186, 15.871], [3.32, 3.545, 15.701], [7.055, 8.32, 18.445], [4.505, 8.526, 18.396], [9.903, 3.404, 18.374], [9.413, 7.833, 17.316], [7.406, 0.873, 17.638], [5.382, 6.723, 15.894], [2.676, 4.791, 15.684], [6.408, 1.003, 16.711], [0.185, 7.298, 19.39]]}, "run_times": ["melt and quench of 2 cells with the learned potential PET-MAD, 64 runs (164 atoms): 2,203 to 5,410 s each on 4 vCPUs (AMD EPYC, Intel Xeon).", "r²SCAN relaxation, 128 runs (164 atoms): 99 to 746 s each on 16 vCPUs (AMD EPYC, Intel Xeon).", "HSE06 single point, 4 runs (164 atoms): 382 to 985 s each on 16 vCPUs (AMD EPYC, Intel Xeon)."]}